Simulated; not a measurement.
{"film": "amorphous In–Zn oxide (In:Zn = 5:1)", "defect": "an oxygen vacancy", "method": "Plane-wave PAW DFT in VASP 6.6.1, with the potentials In_d, Ga_d_GW, Zn, O and H, at 450 eV, in a periodic amorphous cell of about 72 metal atoms, made self-consistent at the one k-point (¼, ¼, ¼). Each run begins with a rough one in PBEsol, which in a charged cell gives a BRMIX warning, as it starts from neutral atoms. Every run is a single point at a structure that r²SCAN relaxed in our DFT code, in a cell that a learned potential had quenched. A defect's structure is a minimum from a search about one site. It needn't be the lowest there, nor its charge the stable one. The cell has one defect for about 100 O, and a uniform background cancels any charge. Its O are matched to the perfect film's by the least movement, which also names any vacant site, and a distance from the defect is from the nearest of that site and its H. The O K edge is the absorption of X-rays by one O's 1s electron, in the dipole approximation, as the mean of three polarisations. The cell is made self-consistent, without spin, with a whole 1s electron or half of one taken from that O and from the cell, in the meta-GGA r²SCAN or LAK. With that density held, the empty levels are found at four special k-points. A line's energy is its level, plus the cost in total energy of the whole hole in the same functional, plus one constant for each method, which puts crystalline ZnO's highest peak at 537.6 eV, the median of seven published spectra, which span 1.1 eV. Lines are Gaussians, 1 eV wide at half height, and there are no vibrations or excitations of a second electron. Everything is for 528 to 548 eV. The edge is where the cross-section first reaches 0.25 Mb, the mean energy is weighted by it, and a peak is a maximum that stands out by 3% of the highest. An initial-state shift is the depth of r²SCAN's 1s level with no hole, less the mean in the perfect cell. For that, the levels of the half of the atoms that lie furthest from the defect are aligned with the perfect cell's. The O is the hydroxyl's, or at a vacancy the one within 4 Å whose level the vacancy changes most, up or down. It's compared with the O at the same site of the perfect film. A film's spectrum would be the mean over all its O. The initial-state shifts aren't corrected for the charged defect's periodic images or background. In, Ga and Zn count as bonded to O within 2.65, 2.35 and 2.5 Å, and to H within 2.45, 2.2 and 2.25, and H to O within 1.3.", "film's_making": "The film is modelled by 7 cubic, periodic and stoichiometric cells of 174 atoms, with no surface and no hydrogen of their own. A learned potential cooled each from a melt, at 30 K/ps from 1,900 to 700 K, at no pressure. Most compositions were cooled more slowly, but those like this one then tend to crystallise. 1 more of this film's cells was dropped for beginning to crystallise. r²SCAN relaxed the cells to zero pressure, though a cube keeps a shear stress of about 1 GPa, and aged them: it put a vacancy (neutral, and +2) or a proton at each O, or a hydride beside each metal atom, relaxed, undid that and relaxed again, and kept any form that was over 0.04 eV lower with no O–O or metal–metal bond. A wider search can still find lower ones. A sputtered or ALD film isn't made so, and its structure may differ.", "known_errors": "At three sites in r²SCAN with a whole hole, a 3×3×3 mesh in place of the four k-points changed the cross-section by 1% on average, and moved the edge and peaks by at most 0.1 eV, though a faint peak can come or go. No larger cell was tried, and no second code has repeated a spectrum.", "lab_check": "Six measured peaks of crystalline β-Ga₂O₃, In₂O₃ and Mg(OH)₂ were compared with our nearest ones. On the scale that we had fixed beforehand, from the highest peaks of ZnO and MgO, r²SCAN's with a whole hole were 1.0 eV off on average, or 30% of the peaks' spacing, which misses our bar of 15%. That matched different peaks of MgO, so after seeing the spectra we set the scale here on ZnO alone. On it the miss is 0.5 eV (15%) with a whole hole in either functional, which is no fresh test. Half a hole does as well on the oxides, but gives no separate first peak in the hydroxide. The heights weren't checked, and we found no measured spectrum of a film like these or of a defect.", "series": "O K edges: oxygen vacancies in amorphous In–Zn oxide (In:Zn = 5:1)", "cell": {"name": "cell 4, site 150", "atoms_with_no_defect": "In60 Zn12 O102", "side_Å": 13.25, "film's_density_g/cm³": 6.63}, "charge": "+2", "metals_about_the_vacant_site_in_the_perfect_film": "In3", "atoms_within_4_Å_of_the_defect_or_described_below,_by_their_numbers_in_this_cell,_xyz_in_Å": "the vacant site: 0.00 0.00 0.00; In 42: 1.55 -0.24 1.64; In 1: -2.20 -1.04 -0.65; O 111: -1.33 0.33 -2.18; O 166: -2.80 0.78 0.31; O 75: 1.72 -2.25 1.06; O 119: -1.08 -2.87 0.07; O 129: 1.31 1.74 2.27; O 154: 0.81 3.07 -0.15; In 51: 0.45 -0.23 -3.14; O 130: -0.02 -0.61 3.12; O 80: 3.12 0.65 0.47; O 168: 0.82 -2.14 -2.27; O 161: 1.96 1.02 -2.66; In 19: 0.90 -3.45 -0.51; In 2: -2.75 1.95 -1.46; Zn 65: -0.60 3.64 0.91; In 23: -0.29 1.46 3.60; O 149: -3.31 -1.90 0.90; In 27: 2.63 2.83 0.96", "about_this_form": ["A wider search in r²SCAN has since found a lower form at this site and charge.", "The film doesn't go back once this defect is undone, so its changes include a lasting rearrangement."], "O": "atom 130", "is": "the most changed O within 4 Å", "neighbours_(and_how_many_O_each_metal_has)": "In at 2.10 Å (5 O), In at 2.14 Å (5 O), In at 2.19 Å (5 O)", "from_the_defect_Å": 3.18, "in_the_perfect_film": "In at 2.19 Å (5 O), In at 2.22 Å (5 O), In at 2.23 Å (5 O), In at 2.44 Å (6 O)", "moved_from_there_Å": 0.56, "initial-state_shift_in_r²SCAN_eV": 0.04, "of_which_the_change_from_the_perfect_film_eV": -0.5, "absorption_in_the_perfect_film": {"cross-section_in_Mb_at_every_0.5_eV_from_528_eV": {"r²SCAN, whole hole": "0.00 0.00 0.00 0.00 0.01 0.03 0.09 0.25 0.50 0.83 0.98 1.08 1.25 1.11 0.93 0.90 0.75 0.63 0.62 0.57 0.51 0.45 0.42 0.38 0.37 0.33 0.28 0.26 0.26 0.25 0.25 0.28 0.30 0.30 0.32 0.35 0.35 0.34 0.34 0.37 0.39", "r²SCAN, half a hole": "0.00 0.00 0.00 0.00 0.02 0.07 0.17 0.31 0.54 0.74 0.87 1.15 1.35 1.29 1.24 1.14 0.96 0.93 0.87 0.76 0.66 0.62 0.57 0.54 0.49 0.39 0.34 0.33 0.31 0.30 0.31 0.31 0.31 0.33 0.38 0.39 0.36 0.36 0.38 0.40 0.40", "LAK, whole hole": "0.00 0.00 0.00 0.00 0.01 0.03 0.10 0.25 0.50 0.80 0.94 1.08 1.29 1.15 0.93 0.87 0.72 0.60 0.57 0.52 0.47 0.43 0.41 0.37 0.36 0.32 0.28 0.25 0.26 0.25 0.25 0.28 0.30 0.30 0.31 0.34 0.35 0.34 0.34 0.37 0.39"}, "peaks_in_eV_(and_Mb)": {"r²SCAN, whole hole": "534.0 (1.25)", "r²SCAN, half a hole": "534.0 (1.36)", "LAK, whole hole": "534.0 (1.30)"}, "edge_eV": {"r²SCAN, whole hole": 531.51, "r²SCAN, half a hole": 531.32, "LAK, whole hole": 531.5}, "mean_energy_eV": {"r²SCAN, whole hole": 537.73, "r²SCAN, half a hole": 537.74, "LAK, whole hole": 537.73}}, "absorption_with_the_defect": {"cross-section_in_Mb_at_every_0.5_eV_from_528_eV": {"r²SCAN, whole hole": "0.00 0.00 0.00 0.00 0.02 0.09 0.32 0.64 0.77 0.70 0.69 0.75 0.72 0.70 0.76 0.74 0.66 0.64 0.67 0.63 0.58 0.60 0.60 0.55 0.51 0.43 0.35 0.32 0.30 0.30 0.32 0.34 0.32 0.33 0.37 0.41 0.39 0.36 0.37 0.37 0.37", "r²SCAN, half a hole": "0.00 0.00 0.00 0.02 0.06 0.18 0.41 0.67 0.72 0.66 0.77 0.88 0.87 0.88 0.86 0.78 0.76 0.82 0.83 0.75 0.74 0.78 0.78 0.75 0.66 0.52 0.44 0.41 0.38 0.39 0.40 0.38 0.36 0.39 0.43 0.43 0.40 0.41 0.42 0.41 0.43", "LAK, whole hole": "0.00 0.00 0.00 0.00 0.02 0.14 0.41 0.63 0.66 0.62 0.69 0.80 0.75 0.71 0.75 0.72 0.61 0.59 0.63 0.59 0.55 0.58 0.58 0.53 0.49 0.42 0.34 0.32 0.31 0.30 0.33 0.35 0.33 0.33 0.38 0.41 0.38 0.35 0.35 0.35 0.37"}, "peaks_in_eV_(and_Mb)": {"r²SCAN, whole hole": "532.0 (0.77), 533.6 (0.76), 535.1 (0.77), 537.0 (0.67), 545.6 (0.41)", "r²SCAN, half a hole": "531.8 (0.73), 534.6 (0.89), 536.7 (0.84), 538.6 (0.78), 545.2 (0.43)", "LAK, whole hole": "531.8 (0.67), 533.6 (0.80), 535.1 (0.75), 537.0 (0.63), 538.7 (0.59), 543.4 (0.35), 545.4 (0.41)"}, "edge_eV": {"r²SCAN, whole hole": 530.87, "r²SCAN, half a hole": 530.69, "LAK, whole hole": 530.72}, "mean_energy_eV": {"r²SCAN, whole hole": 538.09, "r²SCAN, half a hole": 538.12, "LAK, whole hole": 538.06}}, "change_from_the_perfect_film_eV": {"edge": {"r²SCAN, whole hole": -0.64, "r²SCAN, half a hole": -0.63, "LAK, whole hole": -0.78}, "mean energy": {"r²SCAN, whole hole": 0.36, "r²SCAN, half a hole": 0.38, "LAK, whole hole": 0.33}}, "run_times": ["r²SCAN ground state, with core levels and field gradients, in VASP, 2 runs (173 to 174 atoms): 553 to 573 s each on 16 vCPUs (AMD EPYC, Intel Xeon).", "r²SCAN single point with a core hole, and its absorption at that density, in VASP, 2 runs (173 to 174 atoms): 1,476 to 1,836 s each on 16 vCPUs (AMD EPYC, Intel Xeon).", "r²SCAN single point with half a core hole, and its absorption at that density, in VASP, 2 runs (173 to 174 atoms): 2,491 to 2,949 s each on 16 vCPUs (AMD EPYC).", "LAK single point with a core hole, and its absorption at that density, in VASP, 2 runs (173 to 174 atoms): 1,468 to 2,187 s each on 16 vCPUs (AMD EPYC).", "LAK ground state, with core levels and field gradients, in VASP, 2 runs (173 to 174 atoms): 647 to 756 s each on 16 vCPUs (Intel Xeon)."]}